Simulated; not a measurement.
{"formula": "Ti3PtGa2", "space_group": "P4/mmm", "property": "a calculation that gave no result", "of": {"calculation": "the spins' linear response", "settings": {"transition": "Néel", "functional": "r2SCAN"}}, "method": {"name": "the spins' linear response, for the crystal as relaxed in r²SCAN", "program": "dft"}, "notes": ["The remaining notes are on the crystal's structure and ground state.", "r²SCAN can give a metal moments that are too large, or that the real one lacks, and can choose the wrong order."], "structure": {"cell": {"a": 2.81, "c": 11.774}, "sites": [["Ti", "1a", 0, 0, 0], ["Ti", "2g", 0, 0, 0.336], ["Pt", "1d", 0.5, 0.5, 0.5], ["Ga", "2h", 0.5, 0.5, 0.1673]], "relaxed_in": "r²SCAN", "starting_structure": "a calculated one from the Alexandria database"}, "ground_state": {"method": "r²SCAN", "program": "dft", "energy_above_hull_meV_per_atom": 19, "magnetic_order": "antiferromagnetic"}, "notes_on_the_results": {"notes": ["The calculation in r²SCAN gave no ordering temperature. The response couldn't be completed, as happens where a moment dies on the finer mesh or the state is unstable, so there are no values."]}, "run_times": {"this_calculation": ["r²SCAN single point (12 atoms, 98 k-points, spin-polarised, light settings): 12 s on 4 vCPUs (AMD EPYC).", "r²SCAN single point with exchange couplings, stopped by an error (12 atoms, 648 k-points, spin-polarised): 4.6 min on 16 vCPUs (AMD EPYC).", "Together these used 74 vCPU-minutes."]}}